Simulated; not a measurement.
{"material": "amorphous Ta₀.₇Dy₀.₃O₂.₂ on GaN", "family": "amorphous insulators on GaN and silicon carbide", "design": {"channel": "GaN", "host": "Ta", "guest": "Dy", "share": 0.3, "nitrogen": 0}, "what": "one periodic stack of amorphous Ta₀.₇Dy₀.₃O₂.₂ and GaN(0001), with two interfaces", "formula": "Dy9Ga120Ta21H18N120O75", "method": "Quenched from the melt with the learned potential PET-MAD, and partly relaxed in r²SCAN (our DFT code) with the channel's inner planes held. The barriers use this stack's line-up, HSE06 edges for the channel, and dielectric-dependent PBE0 edges for the vibrating glass. The channel is two mirrored halves, whose backs are capped with hydrogen and face each other across a gap.", "check_against_measurements": {"summary": "Barriers for holes were compared with 18 photoemission values from three groups, mostly of simple oxides on GaN. A change of insulator within one group's values was 0.63 eV off, against 1.03 eV for predicting no change, but among the metal oxides alone it was hardly better than predicting no change. Barriers for electrons failed the same check (1.6 eV off, no better than no change), and oxynitrides, the interface's own dipole and the other properties are unchecked.", "properties": {"barrier for holes": {"bar": "missed, with an error in a change of 0.63 eV, where 0.5 was allowed and predicting no change gives 1.03", "least_change_taken_as_resolved": "0.65 eV"}}, "failed": {"barrier for electrons": "an error in a change of 1.63 eV, against a bar of 0.50 and 1.60 for predicting no change"}}, "caveats": ["The learned potential treated Dy as Y. DFT has Dy with its 4f shell in the core, so the edges leave out any 4f levels.", "The hybrid's gaps of these glasses can miss those of real films by about 2 eV either way. Silica's is 9.9 eV against a measured 8.9 (Afanas'ev and Stesmans, 2000), and MgO's barriers on GaN are 2.3 eV for holes and 0.1 for electrons, against a measured 1.2 and 2.8 (Supardan and colleagues, 2019)."], "caution": "Some of these results are doubtful; see the notes after them.", "against_photoemission": "This very pair wasn't compared. In the check's Ta₂O₅ on GaN, the insulator's conduction edge over the channel's valence edge is 0.78 eV above one group's measured value, and the barrier for holes is 0.44 eV above one group's measured value. This design may miss by another amount.", "quench_ps": 13.8, "barriers_ev": {"electrons": 1.512, "holes": 1.17}, "r2scan_gap_at_one_k_point_ev": 2.413, "largest_force_left_ev_angstrom": 0.268, "structure_from_learned_potential": {"lattice_angstrom": [[9.567, 5.524, 0.0], [-9.567, 5.524, 0.0], [0.0, 0.0, 45.061]], "sites_fractional": [["Ga", 0.0038, 0.4986, 0.6215], ["Ga", 0.1692, 0.8356, 0.6209], ["Ga", 0.0018, 0.0051, 0.6223], ["Ga", 0.1727, 0.3349, 0.6241], ["Ga", 0.336, 0.6681, 0.6196], ["Ga", 0.3359, 0.1716, 0.6223], ["Ga", 0.5022, 0.5062, 0.6239], ["Ga", 0.6645, 0.8321, 0.6247], ["Ga", 0.5002, 0.0, 0.62], ["Ga", 0.6655, 0.3345, 0.621], ["Ga", 0.8344, 0.6674, 0.6238], ["Ga", 0.8301, 0.1643, 0.6242], ["N", 0.1681, 0.6686, 0.6074], ["N", 0.3337, 0.0029, 0.6081], ["N", 0.1685, 0.1686, 0.6078], ["N", 0.3347, 0.5005, 0.608], ["N", 0.5024, 0.8347, 0.6074], ["N", 0.5026, 0.3406, 0.6081], ["N", 0.6693, 0.6691, 0.6091], ["N", 0.8299, 0.9987, 0.6096], ["N", 0.6691, 0.1692, 0.6076], ["N", 0.8367, 0.5011, 0.6091], ["N", 0.0012, 0.8352, 0.609], ["N", 0.0004, 0.3288, 0.6097], ["Ga", 0.1668, 0.667, 0.5643], ["Ga", 0.3332, 0.0008, 0.5647], ["Ga", 0.1669, 0.1671, 0.565], ["Ga", 0.3335, 0.499, 0.5649], ["Ga", 0.5012, 0.8336, 0.5645], ["Ga", 0.5002, 0.3348, 0.565], ["Ga", 0.6667, 0.6669, 0.5657], ["Ga", 0.8322, 0.9996, 0.5657], ["Ga", 0.668, 0.1674, 0.5647], ["Ga", 0.8339, 0.5006, 0.5653], ["Ga", 0.9997, 0.8335, 0.5653], ["Ga", 0.0001, 0.3318, 0.5657], ["N", 0.0, 0.5, 0.5508], ["N", 0.1667, 0.8333, 0.5508], ["N", 0.0, 0.0, 0.5508], ["N", 0.1667, 0.3333, 0.5508], ["N", 0.3333, 0.6667, 0.5508], ["N", 0.3333, 0.1667, 0.5508], ["N", 0.5, 0.5, 0.5508], ["N", 0.6667, 0.8333, 0.5508], ["N", 0.5, 0.0, 0.5508], ["N", 0.6667, 0.3333, 0.5508], ["N", 0.8333, 0.6667, 0.5508], ["N", 0.8333, 0.1667, 0.5508], ["Ga", 0.0, 0.5, 0.5074], ["Ga", 0.1667, 0.8333, 0.5074], ["Ga", 0.0, 0.0, 0.5074], ["Ga", 0.1667, 0.3333, 0.5074], ["Ga", 0.3333, 0.6667, 0.5074], ["Ga", 0.3333, 0.1667, 0.5074], ["Ga", 0.5, 0.5, 0.5074], ["Ga", 0.6667, 0.8333, 0.5074], ["Ga", 0.5, 0.0, 0.5074], ["Ga", 0.6667, 0.3333, 0.5074], ["Ga", 0.8333, 0.6667, 0.5074], ["Ga", 0.8333, 0.1667, 0.5074], ["N", 0.1667, 0.6667, 0.4932], ["N", 0.3333, 1.0, 0.4932], ["N", 0.1667, 0.1667, 0.4932], ["N", 0.3333, 0.5, 0.4932], ["N", 0.5, 0.8333, 0.4932], ["N", 0.5, 0.3333, 0.4932], ["N", 0.6667, 0.6667, 0.4932], ["N", 0.8333, 1.0, 0.4932], ["N", 0.6667, 0.1667, 0.4932], ["N", 0.8333, 0.5, 0.4932], ["N", 0.0, 0.8333, 0.4932], ["N", 1.0, 0.3333, 0.4932], ["Ga", 0.1667, 0.6667, 0.4497], ["Ga", 0.3333, 1.0, 0.4497], ["Ga", 0.1667, 0.1667, 0.4497], ["Ga", 0.3333, 0.5, 0.4497], ["Ga", 0.5, 0.8333, 0.4497], ["Ga", 0.5, 0.3333, 0.4497], ["Ga", 0.6667, 0.6667, 0.4497], ["Ga", 0.8333, 1.0, 0.4497], ["Ga", 0.6667, 0.1667, 0.4497], ["Ga", 0.8333, 0.5, 0.4497], ["Ga", 0.0, 0.8333, 0.4497], ["Ga", 1.0, 0.3333, 0.4497], ["N", 0.0, 0.5, 0.4355], ["N", 0.1667, 0.8333, 0.4355], ["N", 0.0, 0.0, 0.4355], ["N", 0.1667, 0.3333, 0.4355], ["N", 0.3333, 0.6667, 0.4355], ["N", 0.3333, 0.1667, 0.4355], ["N", 0.5, 0.5, 0.4355], ["N", 0.6667, 0.8333, 0.4355], ["N", 0.5, 0.0, 0.4355], ["N", 0.6667, 0.3333, 0.4355], ["N", 0.8333, 0.6667, 0.4355], ["N", 0.8333, 0.1667, 0.4355], ["Ga", 0.0, 0.5, 0.3921], ["Ga", 0.1667, 0.8333, 0.3921], ["Ga", 0.0, 0.0, 0.3921], ["Ga", 0.1667, 0.3333, 0.3921], ["Ga", 0.3333, 0.6667, 0.3921], ["Ga", 0.3333, 0.1667, 0.3921], ["Ga", 0.5, 0.5, 0.3921], ["Ga", 0.6667, 0.8333, 0.3921], ["Ga", 0.5, 0.0, 0.3921], ["Ga", 0.6667, 0.3333, 0.3921], ["Ga", 0.8333, 0.6667, 0.3921], ["Ga", 0.8333, 0.1667, 0.3921], ["N", 0.1667, 0.6667, 0.3779], ["N", 0.3333, 1.0, 0.3779], ["N", 0.1667, 0.1667, 0.3779], ["N", 0.3333, 0.5, 0.3779], ["N", 0.5, 0.8333, 0.3779], ["N", 0.5, 0.3333, 0.3779], ["N", 0.6667, 0.6667, 0.3779], ["N", 0.8333, 1.0, 0.3779], ["N", 0.6667, 0.1667, 0.3779], ["N", 0.8333, 0.5, 0.3779], ["N", 0.0, 0.8333, 0.3779], ["N", 1.0, 0.3333, 0.3779], ["H", 0.3333, 1.0, 0.3553], ["H", 0.1667, 0.1667, 0.3553], ["H", 0.3333, 0.5, 0.3553], ["H", 0.5, 0.8333, 0.3553], ["H", 0.6667, 0.6667, 0.3553], ["H", 0.6667, 0.1667, 0.3553], ["H", 0.8333, 0.5, 0.3553], ["H", 0.0, 0.8333, 0.3553], ["H", 1.0, 0.3333, 0.3553], ["Ga", 0.991, 0.4969, 0.0002], ["Ga", 0.1628, 0.8304, 0.0012], ["Ga", 0.9919, 0.9948, 0.0003], ["Ga", 0.1602, 0.3302, 0.9992], ["Ga", 0.327, 0.6646, 0.002], ["Ga", 0.3283, 0.1612, 0.0006], ["Ga", 0.4954, 0.4946, 0.0006], ["Ga", 0.6577, 0.828, 0.9988], ["Ga", 0.4953, 0.9963, 0.0013], ["Ga", 0.6597, 0.3265, 0.0011], ["Ga", 0.8284, 0.6606, 0.9976], ["Ga", 0.8253, 0.1624, 0.0017], ["N", 0.1582, 0.6617, 0.0148], ["N", 0.3298, 0.9971, 0.0153], ["N", 0.1609, 0.1631, 0.0134], ["N", 0.3273, 0.4952, 0.0135], ["N", 0.496, 0.8304, 0.0153], ["N", 0.4933, 0.328, 0.0151], ["N", 0.6633, 0.664, 0.013], ["N", 0.8248, 0.9942, 0.0142], ["N", 0.6614, 0.1619, 0.0156], ["N", 0.8246, 0.4961, 0.0146], ["N", 0.9929, 0.8288, 0.0134], ["N", 0.9946, 0.331, 0.0139], ["Ga", 0.1654, 0.666, 0.0578], ["Ga", 0.3334, 0.0, 0.058], ["Ga", 0.1662, 0.1664, 0.0572], ["Ga", 0.3327, 0.499, 0.0574], ["Ga", 0.5005, 0.8335, 0.0579], ["Ga", 0.4994, 0.3326, 0.0579], ["Ga", 0.667, 0.6667, 0.0568], ["Ga", 0.8318, 0.9988, 0.0575], ["Ga", 0.666, 0.1662, 0.0582], ["Ga", 0.8321, 0.5, 0.0575], ["Ga", 0.9985, 0.8323, 0.0571], ["Ga", 0.9996, 0.3335, 0.0575], ["N", 0.0, 0.5, 0.0718], ["N", 0.1667, 0.8333, 0.0718], ["N", 0.0, 0.0, 0.0718], ["N", 0.1667, 0.3333, 0.0718], ["N", 0.3333, 0.6667, 0.0718], ["N", 0.3333, 0.1667, 0.0718], ["N", 0.5, 0.5, 0.0718], ["N", 0.6667, 0.8333, 0.0718], ["N", 0.5, 0.0, 0.0718], ["N", 0.6667, 0.3333, 0.0718], ["N", 0.8333, 0.6667, 0.0718], ["N", 0.8333, 0.1667, 0.0718], ["Ga", 0.0, 0.5, 0.1153], ["Ga", 0.1667, 0.8333, 0.1153], ["Ga", 0.0, 0.0, 0.1153], ["Ga", 0.1667, 0.3333, 0.1153], ["Ga", 0.3333, 0.6667, 0.1153], ["Ga", 0.3333, 0.1667, 0.1153], ["Ga", 0.5, 0.5, 0.1153], ["Ga", 0.6667, 0.8333, 0.1153], ["Ga", 0.5, 0.0, 0.1153], ["Ga", 0.6667, 0.3333, 0.1153], ["Ga", 0.8333, 0.6667, 0.1153], ["Ga", 0.8333, 0.1667, 0.1153], ["N", 0.1667, 0.6667, 0.1295], ["N", 0.3333, 1.0, 0.1295], ["N", 0.1667, 0.1667, 0.1295], ["N", 0.3333, 0.5, 0.1295], ["N", 0.5, 0.8333, 0.1295], ["N", 0.5, 0.3333, 0.1295], ["N", 0.6667, 0.6667, 0.1295], ["N", 0.8333, 1.0, 0.1295], ["N", 0.6667, 0.1667, 0.1295], ["N", 0.8333, 0.5, 0.1295], ["N", 0.0, 0.8333, 0.1295], ["N", 1.0, 0.3333, 0.1295], ["Ga", 0.1667, 0.6667, 0.1729], ["Ga", 0.3333, 1.0, 0.1729], ["Ga", 0.1667, 0.1667, 0.1729], ["Ga", 0.3333, 0.5, 0.1729], ["Ga", 0.5, 0.8333, 0.1729], ["Ga", 0.5, 0.3333, 0.1729], ["Ga", 0.6667, 0.6667, 0.1729], ["Ga", 0.8333, 1.0, 0.1729], ["Ga", 0.6667, 0.1667, 0.1729], ["Ga", 0.8333, 0.5, 0.1729], ["Ga", 0.0, 0.8333, 0.1729], ["Ga", 1.0, 0.3333, 0.1729], ["N", 0.0, 0.5, 0.1871], ["N", 0.1667, 0.8333, 0.1871], ["N", 0.0, 0.0, 0.1871], ["N", 0.1667, 0.3333, 0.1871], ["N", 0.3333, 0.6667, 0.1871], ["N", 0.3333, 0.1667, 0.1871], ["N", 0.5, 0.5, 0.1871], ["N", 0.6667, 0.8333, 0.1871], ["N", 0.5, 0.0, 0.1871], ["N", 0.6667, 0.3333, 0.1871], ["N", 0.8333, 0.6667, 0.1871], ["N", 0.8333, 0.1667, 0.1871], ["Ga", 0.0, 0.5, 0.2305], ["Ga", 0.1667, 0.8333, 0.2305], ["Ga", 0.0, 0.0, 0.2305], ["Ga", 0.1667, 0.3333, 0.2305], ["Ga", 0.3333, 0.6667, 0.2305], ["Ga", 0.3333, 0.1667, 0.2305], ["Ga", 0.5, 0.5, 0.2305], ["Ga", 0.6667, 0.8333, 0.2305], ["Ga", 0.5, 0.0, 0.2305], ["Ga", 0.6667, 0.3333, 0.2305], ["Ga", 0.8333, 0.6667, 0.2305], ["Ga", 0.8333, 0.1667, 0.2305], ["N", 0.1667, 0.6667, 0.2448], ["N", 0.3333, 1.0, 0.2448], ["N", 0.1667, 0.1667, 0.2448], ["N", 0.3333, 0.5, 0.2448], ["N", 0.5, 0.8333, 0.2448], ["N", 0.5, 0.3333, 0.2448], ["N", 0.6667, 0.6667, 0.2448], ["N", 0.8333, 1.0, 0.2448], ["N", 0.6667, 0.1667, 0.2448], ["N", 0.8333, 0.5, 0.2448], ["N", 0.0, 0.8333, 0.2448], ["N", 1.0, 0.3333, 0.2448], ["H", 0.3333, 1.0, 0.2674], ["H", 0.1667, 0.1667, 0.2674], ["H", 0.3333, 0.5, 0.2674], ["H", 0.5, 0.8333, 0.2674], ["H", 0.6667, 0.6667, 0.2674], ["H", 0.6667, 0.1667, 0.2674], ["H", 0.8333, 0.5, 0.2674], ["H", 0.0, 0.8333, 0.2674], ["H", 1.0, 0.3333, 0.2674], ["O", 0.2875, 0.373, 0.7729], ["O", 0.3958, 0.9068, 0.8366], ["O", 0.0119, 0.6375, 0.7077], ["Ta", 0.7877, 0.8606, 0.7457], ["O", 0.8463, 0.2547, 0.767], ["O", 0.7724, 0.4505, 0.8535], ["O", 0.9443, 0.3696, 0.8219], ["O", 0.335, 0.1551, 0.959], ["O", 0.9021, 0.9941, 0.7204], ["O", 0.0516, 0.2412, 0.8041], ["O", 0.6243, 0.166, 0.8668], ["Ta", 0.1673, 0.6667, 0.6836], ["O", 0.1711, 0.8205, 0.6638], ["O", 0.2099, 0.191, 0.713], ["Ta", 0.0152, 0.8801, 0.8139], ["O", 0.0587, 0.3728, 0.724], ["Dy", 0.3566, 0.4601, 0.878], ["Ta", 0.294, 0.2456, 0.7984], ["O", 0.7976, 0.3359, 0.7075], ["O", 0.5168, 0.0168, 0.6602], ["O", 0.3588, 0.2031, 0.6618], ["O", 0.4933, 0.5264, 0.6656], ["Ta", 0.7608, 0.6037, 0.8614], ["O", 0.2965, 0.3887, 0.831], ["Ta", 0.3575, 0.3257, 0.6909], ["Ta", 0.2487, 0.7739, 0.8096], ["O", 0.9938, 0.987, 0.8454], ["O", 0.8391, 0.7262, 0.8294], ["O", 0.6047, 0.9702, 0.9131], ["Ta", 0.491, 0.3241, 0.935], ["O", 0.0038, 0.552, 0.9008], ["O", 0.1148, 0.3888, 0.8669], ["Ta", 0.5182, 0.107, 0.834], ["O", 0.4008, 0.2123, 0.7717], ["O", 0.2573, 0.6063, 0.7967], ["Ta", 0.3026, 0.9834, 0.933], ["O", 0.835, 0.1105, 0.8454], ["O", 0.1415, 0.8505, 0.8376], ["Ta", 0.9882, 0.7058, 0.7509], ["O", 0.0568, 0.1188, 0.9035], ["Dy", 0.9978, 0.8552, 0.689], ["O", 0.4611, 0.6551, 0.9097], ["Ta", 0.8526, 0.1559, 0.802], ["O", 0.8254, 0.6503, 0.9562], ["O", 0.1272, 0.8762, 0.7324], ["O", 0.7978, 0.9848, 0.7792], ["Ta", 0.6468, 0.1642, 0.683], ["O", 0.0695, 0.5742, 0.7565], ["O", 0.1952, 0.3317, 0.6645], ["O", 0.5004, 0.9924, 0.9599], ["O", 0.4966, 0.4654, 0.9603], ["O", 0.7801, 0.868, 0.8913], ["Dy", 0.8664, 0.3261, 0.8696], ["O", 0.6081, 0.7677, 0.7266], ["O", 0.0028, 0.0172, 0.6627], ["Ta", 0.9048, 0.0337, 0.8754], ["O", 0.5184, 0.3575, 0.7108], ["O", 0.1814, 0.862, 0.9615], ["O", 0.6575, 0.3214, 0.6623], ["O", 0.142, 0.0538, 0.7949], ["Ta", 0.9817, 0.1572, 0.9381], ["Dy", 0.7329, 0.502, 0.6996], ["Ta", 0.14, 0.4368, 0.8267], ["O", 0.3276, 0.8335, 0.9135], ["O", 0.8113, 0.1539, 0.9597], ["O", 0.9586, 0.5007, 0.9604], ["O", 0.1783, 0.6295, 0.8447], ["O", 0.8374, 0.7286, 0.7243], ["O", 0.3388, 0.6757, 0.661], ["Dy", 0.0201, 0.1917, 0.6923], ["O", 0.6256, 0.8038, 0.9577], ["Dy", 0.1484, 0.7536, 0.881], ["Dy", 0.2533, 0.5234, 0.7492], ["O", 0.6596, 0.1342, 0.8075], ["O", 0.6588, 0.4681, 0.9164], ["Ta", 0.8632, 0.5204, 0.9286], ["O", 0.871, 0.6804, 0.8963], ["O", 0.1218, 0.3084, 0.9581], ["O", 0.4168, 0.2029, 0.8286], ["O", 0.8584, 0.1579, 0.9048], ["Dy", 0.3543, 0.0453, 0.7434], ["Ta", 0.9145, 0.4007, 0.7409], ["O", 0.623, 0.8025, 0.6651], ["O", 0.334, 0.6871, 0.9622], ["Ta", 0.4768, 0.6765, 0.69], ["O", 0.8211, 0.5139, 0.7487], ["O", 0.812, 0.1574, 0.6671], ["O", 0.8393, 0.6682, 0.6644], ["O", 0.1828, 0.9529, 0.9033], ["O", 0.5829, 0.5701, 0.8689], ["O", 0.6372, 0.2908, 0.961], ["O", 0.9022, 0.8121, 0.7742], ["O", 0.368, 0.3181, 0.9068], ["O", 0.4899, 0.1471, 0.9178], ["Ta", 0.6613, 0.1411, 0.931], ["Ta", 0.4648, 0.7945, 0.9336], ["O", 0.3115, 0.6972, 0.7129], ["O", 0.5429, 0.0956, 0.7174], ["O", 0.0681, 0.7459, 0.7913], ["O", 0.3404, 0.8939, 0.778], ["O", 0.0535, 0.51, 0.6615], ["Dy", 0.6857, 0.6876, 0.9242], ["O", 0.9613, 0.0069, 0.9599], ["O", 0.377, 0.5031, 0.7124], ["O", 0.7799, 0.3274, 0.915]]}, "structure_after_r2scan": {"lattice_angstrom": [[9.567, 5.524, 0.0], [-9.567, 5.524, 0.0], [0.0, 0.0, 45.061]], "sites_fractional": [["Ga", 0.0072, 0.5049, 0.6216], ["Ga", 0.1711, 0.8397, 0.6203], ["Ga", 0.0053, 0.0119, 0.6224], ["Ga", 0.1757, 0.3411, 0.6233], ["Ga", 0.3375, 0.6716, 0.6205], ["Ga", 0.338, 0.1778, 0.6241], ["Ga", 0.5039, 0.5124, 0.6243], ["Ga", 0.6662, 0.8372, 0.6247], ["Ga", 0.5029, 0.0068, 0.6208], ["Ga", 0.6688, 0.3408, 0.6216], ["Ga", 0.8376, 0.6736, 0.6241], ["Ga", 0.834, 0.1704, 0.623], ["N", 0.1715, 0.6737, 0.6071], ["N", 0.336, 0.0093, 0.6087], ["N", 0.1724, 0.1744, 0.6078], ["N", 0.338, 0.5066, 0.6077], ["N", 0.5034, 0.8399, 0.608], ["N", 0.504, 0.3447, 0.6089], ["N", 0.6715, 0.6741, 0.6093], ["N", 0.8324, 0.0031, 0.6095], ["N", 0.6718, 0.1749, 0.6076], ["N", 0.8398, 0.507, 0.6091], ["N", 0.0038, 0.8412, 0.609], ["N", 0.0036, 0.3352, 0.6092], ["Ga", 0.1674, 0.6674, 0.5643], ["Ga", 0.3338, 0.0021, 0.5651], ["Ga", 0.1678, 0.1678, 0.5652], ["Ga", 0.334, 0.5001, 0.5649], ["Ga", 0.5011, 0.8341, 0.5649], ["Ga", 0.5001, 0.3351, 0.5655], ["Ga", 0.667, 0.6675, 0.5658], ["Ga", 0.8325, 0.9999, 0.5657], ["Ga", 0.668, 0.1681, 0.5647], ["Ga", 0.8342, 0.5013, 0.5654], ["Ga", 0.9998, 0.8342, 0.5654], ["Ga", 0.0007, 0.3329, 0.5655], ["N", 0.0, 0.5, 0.5508], ["N", 0.1667, 0.8333, 0.5508], ["N", 0.0, 0.0, 0.5508], ["N", 0.1667, 0.3333, 0.5508], ["N", 0.3333, 0.6667, 0.5508], ["N", 0.3333, 0.1667, 0.5508], ["N", 0.5, 0.5, 0.5508], ["N", 0.6667, 0.8333, 0.5508], ["N", 0.5, 0.0, 0.5508], ["N", 0.6667, 0.3333, 0.5508], ["N", 0.8333, 0.6667, 0.5508], ["N", 0.8333, 0.1667, 0.5508], ["Ga", 0.0, 0.5, 0.5074], ["Ga", 0.1667, 0.8333, 0.5074], ["Ga", 0.0, 0.0, 0.5074], ["Ga", 0.1667, 0.3333, 0.5074], ["Ga", 0.3333, 0.6667, 0.5074], ["Ga", 0.3333, 0.1667, 0.5074], ["Ga", 0.5, 0.5, 0.5074], ["Ga", 0.6667, 0.8333, 0.5074], ["Ga", 0.5, 0.0, 0.5074], ["Ga", 0.6667, 0.3333, 0.5074], ["Ga", 0.8333, 0.6667, 0.5074], ["Ga", 0.8333, 0.1667, 0.5074], ["N", 0.1667, 0.6667, 0.4932], ["N", 0.3333, 1.0, 0.4932], ["N", 0.1667, 0.1667, 0.4932], ["N", 0.3333, 0.5, 0.4932], ["N", 0.5, 0.8333, 0.4932], ["N", 0.5, 0.3333, 0.4932], ["N", 0.6667, 0.6667, 0.4932], ["N", 0.8333, 1.0, 0.4932], ["N", 0.6667, 0.1667, 0.4932], ["N", 0.8333, 0.5, 0.4932], ["N", 0.0, 0.8333, 0.4932], ["N", 1.0, 0.3333, 0.4932], ["Ga", 0.1667, 0.6667, 0.4497], ["Ga", 0.3333, 1.0, 0.4497], ["Ga", 0.1667, 0.1667, 0.4497], ["Ga", 0.3333, 0.5, 0.4497], ["Ga", 0.5, 0.8333, 0.4497], ["Ga", 0.5, 0.3333, 0.4497], ["Ga", 0.6667, 0.6667, 0.4497], ["Ga", 0.8333, 1.0, 0.4497], ["Ga", 0.6667, 0.1667, 0.4497], ["Ga", 0.8333, 0.5, 0.4497], ["Ga", 0.0, 0.8333, 0.4497], ["Ga", 1.0, 0.3333, 0.4497], ["N", 0.0, 0.5, 0.4355], ["N", 0.1667, 0.8333, 0.4355], ["N", 0.0, 0.0, 0.4355], ["N", 0.1667, 0.3333, 0.4355], ["N", 0.3333, 0.6667, 0.4355], ["N", 0.3333, 0.1667, 0.4355], ["N", 0.5, 0.5, 0.4355], ["N", 0.6667, 0.8333, 0.4355], ["N", 0.5, 0.0, 0.4355], ["N", 0.6667, 0.3333, 0.4355], ["N", 0.8333, 0.6667, 0.4355], ["N", 0.8333, 0.1667, 0.4355], ["Ga", 0.0, 0.5, 0.3921], ["Ga", 0.1667, 0.8333, 0.3921], ["Ga", 0.0, 0.0, 0.3921], ["Ga", 0.1667, 0.3333, 0.3921], ["Ga", 0.3333, 0.6667, 0.3921], ["Ga", 0.3333, 0.1667, 0.3921], ["Ga", 0.5, 0.5, 0.3921], ["Ga", 0.6667, 0.8333, 0.3921], ["Ga", 0.5, 0.0, 0.3921], ["Ga", 0.6667, 0.3333, 0.3921], ["Ga", 0.8333, 0.6667, 0.3921], ["Ga", 0.8333, 0.1667, 0.3921], ["N", 0.1667, 0.6667, 0.3779], ["N", 0.3333, 1.0, 0.3779], ["N", 0.1667, 0.1667, 0.3779], ["N", 0.3333, 0.5, 0.3779], ["N", 0.5, 0.8333, 0.3779], ["N", 0.5, 0.3333, 0.3779], ["N", 0.6667, 0.6667, 0.3779], ["N", 0.8333, 1.0, 0.3779], ["N", 0.6667, 0.1667, 0.3779], ["N", 0.8333, 0.5, 0.3779], ["N", 0.0, 0.8333, 0.3779], ["N", 1.0, 0.3333, 0.3779], ["H", 0.3333, 1.0, 0.3553], ["H", 0.1667, 0.1667, 0.3553], ["H", 0.3333, 0.5, 0.3553], ["H", 0.5, 0.8333, 0.3553], ["H", 0.6667, 0.6667, 0.3553], ["H", 0.6667, 0.1667, 0.3553], ["H", 0.8333, 0.5, 0.3553], ["H", 0.0, 0.8333, 0.3553], ["H", 1.0, 0.3333, 0.3553], ["Ga", 0.994, 0.4968, 0.0], ["Ga", 0.1651, 0.8299, 0.001], ["Ga", 0.9937, 0.9939, 0.0006], ["Ga", 0.162, 0.3293, 0.9995], ["Ga", 0.329, 0.6633, 0.0017], ["Ga", 0.3308, 0.1603, 0.0002], ["Ga", 0.4976, 0.4935, 0.0002], ["Ga", 0.6611, 0.8265, 0.9992], ["Ga", 0.498, 0.9955, 0.0005], ["Ga", 0.662, 0.325, 0.0005], ["Ga", 0.8308, 0.6596, 0.9972], ["Ga", 0.8268, 0.1614, 0.0008], ["N", 0.1611, 0.6617, 0.0147], ["N", 0.3326, 0.9966, 0.015], ["N", 0.1635, 0.1622, 0.0134], ["N", 0.3297, 0.4942, 0.0135], ["N", 0.4983, 0.8297, 0.0149], ["N", 0.4959, 0.3268, 0.0148], ["N", 0.6656, 0.662, 0.0131], ["N", 0.8268, 0.9943, 0.0143], ["N", 0.6633, 0.1608, 0.0152], ["N", 0.8269, 0.4949, 0.0142], ["N", 0.9952, 0.8278, 0.0133], ["N", 0.9957, 0.3299, 0.0137], ["Ga", 0.1657, 0.666, 0.0578], ["Ga", 0.3338, 0.0, 0.0578], ["Ga", 0.1667, 0.1663, 0.0572], ["Ga", 0.333, 0.499, 0.0573], ["Ga", 0.5006, 0.8336, 0.0578], ["Ga", 0.4997, 0.3324, 0.0576], ["Ga", 0.6673, 0.6664, 0.0568], ["Ga", 0.8319, 0.999, 0.0575], ["Ga", 0.6662, 0.166, 0.058], ["Ga", 0.8323, 0.4999, 0.0573], ["Ga", 0.9987, 0.832, 0.0571], ["Ga", 0.9995, 0.3332, 0.0573], ["N", 0.0, 0.5, 0.0718], ["N", 0.1667, 0.8333, 0.0718], ["N", 0.0, 0.0, 0.0718], ["N", 0.1667, 0.3333, 0.0718], ["N", 0.3333, 0.6667, 0.0718], ["N", 0.3333, 0.1667, 0.0718], ["N", 0.5, 0.5, 0.0718], ["N", 0.6667, 0.8333, 0.0718], ["N", 0.5, 0.0, 0.0718], ["N", 0.6667, 0.3333, 0.0718], ["N", 0.8333, 0.6667, 0.0718], ["N", 0.8333, 0.1667, 0.0718], ["Ga", 0.0, 0.5, 0.1153], ["Ga", 0.1667, 0.8333, 0.1153], ["Ga", 0.0, 0.0, 0.1153], ["Ga", 0.1667, 0.3333, 0.1153], ["Ga", 0.3333, 0.6667, 0.1153], ["Ga", 0.3333, 0.1667, 0.1153], ["Ga", 0.5, 0.5, 0.1153], ["Ga", 0.6667, 0.8333, 0.1153], ["Ga", 0.5, 0.0, 0.1153], ["Ga", 0.6667, 0.3333, 0.1153], ["Ga", 0.8333, 0.6667, 0.1153], ["Ga", 0.8333, 0.1667, 0.1153], ["N", 0.1667, 0.6667, 0.1295], ["N", 0.3333, 1.0, 0.1295], ["N", 0.1667, 0.1667, 0.1295], ["N", 0.3333, 0.5, 0.1295], ["N", 0.5, 0.8333, 0.1295], ["N", 0.5, 0.3333, 0.1295], ["N", 0.6667, 0.6667, 0.1295], ["N", 0.8333, 1.0, 0.1295], ["N", 0.6667, 0.1667, 0.1295], ["N", 0.8333, 0.5, 0.1295], ["N", 0.0, 0.8333, 0.1295], ["N", 1.0, 0.3333, 0.1295], ["Ga", 0.1667, 0.6667, 0.1729], ["Ga", 0.3333, 1.0, 0.1729], ["Ga", 0.1667, 0.1667, 0.1729], ["Ga", 0.3333, 0.5, 0.1729], ["Ga", 0.5, 0.8333, 0.1729], ["Ga", 0.5, 0.3333, 0.1729], ["Ga", 0.6667, 0.6667, 0.1729], ["Ga", 0.8333, 1.0, 0.1729], ["Ga", 0.6667, 0.1667, 0.1729], ["Ga", 0.8333, 0.5, 0.1729], ["Ga", 0.0, 0.8333, 0.1729], ["Ga", 1.0, 0.3333, 0.1729], ["N", 0.0, 0.5, 0.1871], ["N", 0.1667, 0.8333, 0.1871], ["N", 0.0, 0.0, 0.1871], ["N", 0.1667, 0.3333, 0.1871], ["N", 0.3333, 0.6667, 0.1871], ["N", 0.3333, 0.1667, 0.1871], ["N", 0.5, 0.5, 0.1871], ["N", 0.6667, 0.8333, 0.1871], ["N", 0.5, 0.0, 0.1871], ["N", 0.6667, 0.3333, 0.1871], ["N", 0.8333, 0.6667, 0.1871], ["N", 0.8333, 0.1667, 0.1871], ["Ga", 0.0, 0.5, 0.2305], ["Ga", 0.1667, 0.8333, 0.2305], ["Ga", 0.0, 0.0, 0.2305], ["Ga", 0.1667, 0.3333, 0.2305], ["Ga", 0.3333, 0.6667, 0.2305], ["Ga", 0.3333, 0.1667, 0.2305], ["Ga", 0.5, 0.5, 0.2305], ["Ga", 0.6667, 0.8333, 0.2305], ["Ga", 0.5, 0.0, 0.2305], ["Ga", 0.6667, 0.3333, 0.2305], ["Ga", 0.8333, 0.6667, 0.2305], ["Ga", 0.8333, 0.1667, 0.2305], ["N", 0.1667, 0.6667, 0.2448], ["N", 0.3333, 1.0, 0.2448], ["N", 0.1667, 0.1667, 0.2448], ["N", 0.3333, 0.5, 0.2448], ["N", 0.5, 0.8333, 0.2448], ["N", 0.5, 0.3333, 0.2448], ["N", 0.6667, 0.6667, 0.2448], ["N", 0.8333, 1.0, 0.2448], ["N", 0.6667, 0.1667, 0.2448], ["N", 0.8333, 0.5, 0.2448], ["N", 0.0, 0.8333, 0.2448], ["N", 1.0, 0.3333, 0.2448], ["H", 0.3333, 1.0, 0.2674], ["H", 0.1667, 0.1667, 0.2674], ["H", 0.3333, 0.5, 0.2674], ["H", 0.5, 0.8333, 0.2674], ["H", 0.6667, 0.6667, 0.2674], ["H", 0.6667, 0.1667, 0.2674], ["H", 0.8333, 0.5, 0.2674], ["H", 0.0, 0.8333, 0.2674], ["H", 1.0, 0.3333, 0.2674], ["O", 0.3765, 0.3665, 0.7752], ["O", 0.4217, 0.92, 0.8358], ["O", 0.0153, 0.6351, 0.7082], ["Ta", 0.816, 0.8836, 0.7459], ["O", 0.8482, 0.2723, 0.7684], ["O", 0.7775, 0.4331, 0.8549], ["O", 0.9679, 0.3738, 0.8244], ["O", 0.3425, 0.1521, 0.9586], ["O", 0.9337, 0.015, 0.7204], ["O", 0.0899, 0.2936, 0.7919], ["O", 0.6559, 0.152, 0.8732], ["Ta", 0.1758, 0.682, 0.6841], ["O", 0.1723, 0.8266, 0.663], ["O", 0.2247, 0.2677, 0.7179], ["Ta", 0.0404, 0.8775, 0.8155], ["O", 0.0616, 0.3873, 0.7243], ["Dy", 0.3699, 0.4642, 0.8784], ["Ta", 0.3519, 0.2167, 0.7969], ["O", 0.8031, 0.3501, 0.7083], ["O", 0.5228, 0.0378, 0.6606], ["O", 0.354, 0.2153, 0.664], ["O", 0.495, 0.5402, 0.6656], ["Ta", 0.7739, 0.5929, 0.8605], ["O", 0.31, 0.3974, 0.8318], ["Ta", 0.3732, 0.3586, 0.6902], ["Ta", 0.2814, 0.7712, 0.8083], ["O", 0.0136, 0.9648, 0.8494], ["O", 0.8669, 0.7096, 0.8277], ["O", 0.619, 0.9626, 0.9141], ["Ta", 0.4999, 0.3236, 0.9352], ["O", 0.0156, 0.553, 0.8998], ["O", 0.1369, 0.4029, 0.8695], ["Ta", 0.559, 0.1111, 0.8385], ["O", 0.4025, 0.1277, 0.7703], ["O", 0.2603, 0.5886, 0.7941], ["Ta", 0.312, 0.9795, 0.9333], ["O", 0.8917, 0.1237, 0.8429], ["O", 0.156, 0.8267, 0.8371], ["Ta", 0.0115, 0.7233, 0.7504], ["O", 0.0744, 0.1191, 0.9052], ["Dy", 0.0092, 0.8713, 0.6885], ["O", 0.4754, 0.6541, 0.9098], ["Ta", 0.8913, 0.1842, 0.8011], ["O", 0.8313, 0.649, 0.9558], ["O", 0.1543, 0.879, 0.7275], ["O", 0.8366, 0.012, 0.7787], ["Ta", 0.6653, 0.1799, 0.683], ["O", 0.0742, 0.5894, 0.7591], ["O", 0.2005, 0.349, 0.6635], ["O", 0.5032, 0.9891, 0.959], ["O", 0.5, 0.4623, 0.96], ["O", 0.7951, 0.8722, 0.8915], ["Dy", 0.9021, 0.3352, 0.8724], ["O", 0.6376, 0.8029, 0.7269], ["O", 0.0147, 0.0354, 0.6626], ["Ta", 0.9302, 0.0339, 0.876], ["O", 0.5297, 0.3856, 0.7105], ["O", 0.1867, 0.8577, 0.9612], ["O", 0.6684, 0.3379, 0.6628], ["O", 0.1663, 0.0698, 0.8025], ["Ta", 0.9876, 0.1539, 0.9388], ["Dy", 0.7477, 0.5198, 0.7003], ["Ta", 0.1705, 0.4473, 0.8273], ["O", 0.3434, 0.8326, 0.9138], ["O", 0.8153, 0.1512, 0.9588], ["O", 0.9707, 0.505, 0.9601], ["O", 0.2396, 0.6443, 0.8448], ["O", 0.8602, 0.75, 0.7246], ["O", 0.3391, 0.6785, 0.6619], ["Dy", 0.0294, 0.214, 0.6919], ["O", 0.6346, 0.7997, 0.9581], ["Dy", 0.1736, 0.7498, 0.881], ["Dy", 0.2493, 0.4386, 0.7537], ["O", 0.6944, 0.1399, 0.8117], ["O", 0.6698, 0.4662, 0.9166], ["Ta", 0.8735, 0.5217, 0.9283], ["O", 0.8782, 0.6757, 0.8956], ["O", 0.1263, 0.3059, 0.9585], ["O", 0.473, 0.2208, 0.8291], ["O", 0.8743, 0.1569, 0.9039], ["Dy", 0.3869, 0.9654, 0.7409], ["Ta", 0.9217, 0.4184, 0.7421], ["O", 0.6281, 0.8213, 0.6651], ["O", 0.3393, 0.6793, 0.9619], ["Ta", 0.4871, 0.7113, 0.6929], ["O", 0.8323, 0.535, 0.749], ["O", 0.8235, 0.1726, 0.6657], ["O", 0.8498, 0.6843, 0.6645], ["O", 0.1963, 0.9441, 0.9024], ["O", 0.601, 0.5731, 0.8683], ["O", 0.6428, 0.2892, 0.9603], ["O", 0.9349, 0.83, 0.775], ["O", 0.3841, 0.317, 0.9053], ["O", 0.4968, 0.1442, 0.9169], ["Ta", 0.6674, 0.1382, 0.9281], ["Ta", 0.4759, 0.7896, 0.9345], ["O", 0.3494, 0.7662, 0.7106], ["O", 0.583, 0.0918, 0.718], ["O", 0.1415, 0.8053, 0.7858], ["O", 0.4082, 0.8575, 0.7784], ["O", 0.0622, 0.5277, 0.661], ["Dy", 0.6986, 0.6888, 0.9225], ["O", 0.9637, 0.0016, 0.9602], ["O", 0.3919, 0.5408, 0.7145], ["O", 0.7975, 0.33, 0.916]]}, "definitions": "The barrier for holes is the channel's valence edge less the insulator's, and that for electrons is the insulator's conduction edge less the channel's. By our own rule, the glass's valence edge passes over one filled level for every 20 anions, which in oxides usually puts it 0.2 to 0.7 eV under the highest, and with nitrogen can put it further. Its conduction edge passes over up to as many empty levels that are spread over fewer than ten atoms.", "notes_on_the_results": {"known_limit": "Against 12 measured cases on GaN and SiC, ten of this method's conduction edges were within about 0.8 eV, as often high as low. MgO's was about 3 eV too low, and that of an oxide of Al and Ti 1.5 eV too high. So a change in the barrier for electrons between insulators was no better than predicting none. Where our DFT code holds a lanthanide's 4f shell in the core, it uses pslibrary's PAW files with an added f projector. That projector was set by agreement with VASP, so a repeat in VASP isn't wholly independent. "}, "run_times": ["r²SCAN and HSE06 on the channel's crystal in our DFT code (4 atoms): 11 s on 16 vCPUs (Intel Xeon).", "melt, quench and vibrations of the glass with PET-MAD, 6 runs (96 atoms): 2,187 to 2,338 s each on 4 vCPUs (AMD EPYC).", "r²SCAN relaxation of the glass in our DFT code, 6 runs (96 atoms): 128 to 1,449 s each on 16 vCPUs (AMD EPYC, Intel Xeon).", "levels of the glass in our DFT code, once with HSE06 and twice with dielectric-dependent PBE0, 6 runs (96 atoms): 197 to 603 s each on 16 vCPUs (AMD EPYC, Intel Xeon).", "melt and quench of the insulator on the channel with PET-MAD, 10 runs (273 atoms): 605 to 2,286 s each on 16 vCPUs (AMD EPYC, Intel Xeon).", "r²SCAN relaxation of the stack in our DFT code, 10 runs (363 atoms): 354 to 879 s each on 16 vCPUs (AMD EPYC, Intel Xeon)."]}